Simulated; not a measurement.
{"formula": "La2Au2SnSi", "space_group": "P3m1", "property": "electric field gradients and quadrupole couplings", "method": {"name": "r²SCAN", "program": "dft", "known_error": "These runs use's own PAW data, which differ from the ground state's."}, "notes": ["The gradients are for atoms at rest. Vzz is the tensor's principal value of largest size. A coupling is the size of eQVzz/h, for the isotope's tabulated quadrupole moment Q (Stone, IAEA, INDC(NDS)-0833, 2021). A site's number counts its element's sites in the structure's order.", "Spin–orbit coupling is left out, which can move the gradients at and beside Au and Sn. In our tests it moved some heavy elements' by next to nothing, and Bi's in Bi₂Se₃ by over half."], "caution": "Some of these results are doubtful; see the notes after them.", "values": {"sites": {"La1": {"Vzz_1e21_V_per_m2": -0.11, "asymmetry": 0.0, "isotope": "139La", "quadrupole_coupling_size_MHz": 0.554, "highest_NQR_line_MHz": 0.119}, "La2": {"Vzz_1e21_V_per_m2": -0.83, "asymmetry": 0.0, "isotope": "139La", "quadrupole_coupling_size_MHz": 4.13, "highest_NQR_line_MHz": 0.885}, "Au1": {"Vzz_1e21_V_per_m2": 38.6, "asymmetry": 0.0, "Vzz_axis": "along c", "isotope": "197Au", "quadrupole_coupling_size_MHz": 510, "highest_NQR_line_MHz": 255}, "Au2": {"Vzz_1e21_V_per_m2": 41.4, "asymmetry": 0.0, "Vzz_axis": "along c", "isotope": "197Au", "quadrupole_coupling_size_MHz": 548, "highest_NQR_line_MHz": 274}, "Sn": {"Vzz_1e21_V_per_m2": -2.4, "asymmetry": 0.0}, "Si": {"Vzz_1e21_V_per_m2": -2.62, "asymmetry": 0.0}}}, "structure": {"cell": {"a": 4.557, "c": 8.401}, "sites": [["La", "1a", 0, 0, 0], ["La", "1a", 0, 0, 0.4806], ["Au", "1b", "1/3", "2/3", 0.2297], ["Au", "1c", "2/3", "1/3", 0.7124], ["Sn", "1b", "1/3", "2/3", 0.7586], ["Si", "1c", "2/3", "1/3", 0.252]], "relaxed_in": "r²SCAN", "starting_structure": "a calculated one from the Open Quantum Materials Database"}, "ground_state": {"method": "r²SCAN", "program": "dft", "energy_above_hull_meV_per_atom": 45, "magnetic_order": "none"}, "notes_on_the_results": {"notes": ["By Löwdin's projections in the DFT code, Au1's d orbitals hold 9.56 electrons, and dxy + dx²−y² − (dxz + dyz)/2 − dz² is −0.08, with z along the axis of Vzz; Au2's d orbitals hold 9.60 electrons, and dxy + dx²−y² − (dxz + dyz)/2 − dz² is −0.06, with z along the axis of Vzz. These counts move charge from anions to cations, so they compare only between sites with like neighbours, and to about 0.03 electron. A positive imbalance makes Vzz more positive, but uneven p orbitals, which aren't counted, often outweigh it.", "The gradient at Au1 and Au2 is less sure than the known error says. Those of linear gold(I) were 11 to 38% too small, and those of square-planar gold(III) up to 1.9 mm/s off, most of all where the measured one is near zero.", "At La1, La2, Sn and Si, a coarser mesh of k-points may change the gradient by up to a quarter, or by 0.04 × 10²¹ V/m² where it is small."]}, "run_times": {"this_property": ["r²SCAN single point with electric field gradients (6 atoms, 3,087 k-points): 3.4 min on 4 vCPUs (Intel Xeon).", "r²SCAN single point with electric field gradients on a coarser k-mesh as a check (6 atoms, 1,536 k-points): 82 s on 4 vCPUs (Intel Xeon).", "r²SCAN single point (6 atoms, 726 k-points): 37 s on 4 vCPUs (AMD EPYC).", "Together these used 21 vCPU-minutes."]}}